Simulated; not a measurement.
{"material": "amorphous Ge₃₃Se₅₃Te₁₄", "nominal_atomic_percent": {"Ge": 33.0, "Se": 53.0, "Te": 14.0}, "how_its_cells_were_made": "A learned potential (a NEP) cooled 6 melts of about 100 atoms (starting temperature 1200 K) at 0.7 K/ps, under 0.3 GPa, and another, PET-MAD, annealed them. VASP, in r²SCAN+rVV10 without spin, then relaxed each glass's atoms and volume at 0 K. The melts were cooled under a load, which was chosen to bring six trial glasses near their measured densities. So fast a quench leaves more disorder than a real glass has, and the composition may really crystallise or unmix.", "cell": "Number 4 of 6. One cell's values scatter about the glass's.", "atoms_in_the_cell": {"Ge": 33, "Se": 53, "Te": 14}, "structure": {"method": "A learned potential's quench, last relaxed in r²SCAN+rVV10 by our DFT code.", "cubic_cell_side_angstrom": 14.544, "positions_angstrom": {"Ge": [[11.54, 2.16, 2.75], [13.62, 5.87, 10.74], [3.98, 8.86, 7.21], [1.29, 11.9, 1.09], [10.12, 10.75, 3.38], [3.33, 0.69, 13.37], [5.63, 10.74, 13.08], [4.61, 12.68, 0.79], [14.03, 9.33, 10.0], [4.23, 1.52, 8.37], [0.19, 0.33, 1.9], [6.94, 7.64, 11.54], [11.36, 11.11, 8.1], [12.47, 3.66, 5.43], [11.03, 7.12, 0.9], [9.65, 6.21, 5.8], [12.78, 14.11, 8.79], [7.61, 4.63, 3.73], [8.87, 9.35, 0.12], [13.95, 4.69, 1.75], [7.66, 1.29, 3.63], [12.67, 8.18, 2.42], [10.4, 6.3, 12.5], [4.59, 4.68, 10.25], [3.54, 5.97, 1.73], [6.69, 0.3, 6.97], [1.15, 7.88, 1.64], [3.92, 4.19, 13.23], [2.71, 11.0, 9.15], [5.71, 6.82, 5.58], [12.47, 2.18, 10.81], [7.93, 12.4, 4.79], [0.98, 3.57, 3.43]], "Se": [[14.41, 13.08, 7.45], [5.29, 5.26, 0.3], [3.21, 12.25, 2.64], [1.5, 5.94, 0.29], [10.76, 10.79, 1.12], [14.31, 7.85, 11.85], [13.15, 1.93, 0.99], [7.23, 12.51, 7.07], [0.23, 4.09, 5.71], [6.46, 13.77, 3.53], [1.13, 14.21, 14.35], [4.5, 0.69, 6.16], [11.08, 4.53, 7.09], [8.42, 9.45, 11.01], [13.94, 12.78, 2.56], [9.53, 10.02, 7.05], [11.83, 10.24, 10.26], [3.14, 4.61, 3.64], [3.37, 8.35, 2.18], [5.97, 2.85, 3.29], [5.04, 0.42, 0.6], [6.42, 1.06, 9.22], [11.41, 5.06, 14.26], [13.26, 11.13, 6.64], [3.55, 11.81, 13.32], [12.23, 1.32, 4.84], [1.66, 1.28, 3.45], [11.24, 5.78, 10.36], [4.13, 12.81, 9.83], [8.92, 7.46, 1.81], [14.11, 9.53, 1.05], [3.4, 6.79, 6.22], [2.95, 5.69, 11.65], [7.19, 5.04, 6.28], [3.75, 8.92, 9.58], [2.35, 2.82, 14.28], [9.81, 12.87, 12.29], [0.84, 11.2, 10.59], [0.29, 5.8, 8.73], [14.41, 6.82, 3.43], [7.85, 10.23, 3.83], [10.61, 13.37, 8.35], [11.67, 4.53, 3.31], [3.64, 3.8, 8.24], [6.65, 11.42, 0.56], [5.26, 8.4, 13.04], [10.26, 12.84, 4.49], [13.28, 1.86, 8.55], [6.07, 6.62, 3.27], [5.42, 3.03, 11.78], [11.03, 8.47, 13.38], [8.1, 5.96, 12.8], [6.21, 8.98, 6.43]], "Te": [[9.79, 7.7, 8.07], [13.5, 14.32, 11.4], [14.23, 8.1, 7.72], [9.85, 2.12, 10.43], [2.46, 0.22, 9.73], [6.34, 6.36, 9.34], [8.92, 0.7, 12.55], [11.6, 8.99, 4.6], [2.63, 10.98, 6.56], [6.8, 11.42, 10.84], [8.76, 1.51, 5.98], [12.08, 13.0, 13.44], [9.4, 1.31, 1.67], [14.29, 3.68, 11.98]]}}, "density": {"method": "The volume that VASP's r²SCAN+rVV10 gave after the learned potential's quench.", "known_error": "It was about 4% under the measured density in 32 chalcogenide glasses and films.", "g_per_cm3": 4.52}, "thermal_conductivity": {"method": "Calculated by the harmonic theory of Allen and Feldman, in r²SCAN+rVV10 without spin, by our plane-wave PAW DFT code. That relaxed the cell's atoms again at its volume, to 0.003 eV/Å, and found its force constants by perturbation theory, at 300 eV and Γ. They were interpolated to 4×4×4 wavevectors, with the long-ranged forces of the Born charges. A mode's diffusivity sums its couplings to the others by the heat flux, and we gave that sum's delta function a Gaussian's standard deviation of 0.38 meV, which is four spacings of the lower half of the modes. The modes have Bose–Einstein statistics, and the structure is frozen at every temperature. Anharmonicity, the long free paths of sound waves, any electrons' heat and a film's interfaces are left out.", "known_error": "It usually reads low, and it failed its check on changes. For about 35 chalcogenide glasses and films at room temperature, it gave a median of about 0.75 of the measured value, and 0.6 to 1.15 for eight in ten. Most bulk selenides read about 0.7, as did Ge₂Sb₂Te₅, the best-measured film, while one laboratory's films and two Te-rich glasses mostly read high. It followed the changes among bulk Ge–Ga–Se glasses, but among like tellurides it did worse than assuming none. Other temperatures are unchecked, and many such glasses soften or crystallise below 600 K.", "at_300_k_w_per_m_k": 0.139, "along_x_y_and_z_at_300_k_w_per_m_k": [0.131, 0.168, 0.117], "by_temperature_w_per_m_k": {"100 K": 0.125, "150 K": 0.132, "200 K": 0.136, "250 K": 0.138, "300 K": 0.139, "400 K": 0.14, "500 K": 0.14, "600 K": 0.141}}, "dielectric_response": {"method": "Perturbation theory in r²SCAN+rVV10 by our DFT code, on one shifted k-point, with the ions' part from the harmonic modes at Γ. One soft mode can dominate that part in a cell.", "known_error": "These weren't checked against measurements, and defect levels in a quenched cell's gap can inflate them. In 99 chalcogenide cells the electronic constant was a median 6% above that of a method in VASP, and the static one 9%.", "electronic_dielectric_constant": 7.83, "static_dielectric_constant": 12.0, "mean_born_charges_e": {"Ge": 2.27, "Se": -1.33, "Te": -0.32}}, "run_times": ["r²SCAN+rVV10 relaxation, perturbation theory with a field and Allen–Feldman sums in our DFT code (100 atoms): 1,160 s on 16 vCPUs (AMD EPYC)."]}